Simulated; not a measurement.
{"formula": "Ba3Ga3Si", "space_group": "Imm2", "property": "surface energy and work function", "of": {"face": "(0 1 1)", "terminations": ["Ba, with Ga at 0.93 Å and Si at 1.26 Å beneath it as cut", "Ba, with Ba at 0.86 Å, Ga at 1.81 Å and Ga at 2.13 Å beneath it as cut"]}, "method": {"name": "r²SCAN on a slab", "program": "dft", "known_error": "In our r²SCAN tests on four faces of Fe and Ni, work functions were 0.25 to 1.0 eV too low, and Fe's mean surface energy matched measurement; other magnets' are untested."}, "notes": ["The slab was started in the crystal's magnetic order, and no other was tried at the face.", "The surface stress is rough: in our test on one face of a metal, it went from 0.8 to 1.9 N/m with the mesh and the thickness.", "The slab's two sides differ, so its energy and stress are their means, and any pair of numbers is in the order of the terminations.", "The slab is bare and stoichiometric. A learned potential (PET-OMat) chose its cut and starting positions, from which r²SCAN relaxed it, with its middle held. A reconstruction may have been missed, and no other thickness was tried."], "caution": "The crystal's structure or ground state is in some doubt; see the notes after the results.", "structure": {"cell": {"a": 4.354, "b": 5.026, "c": 20.439}, "sites": [["Ba", "2a", 0, 0, 0], ["Ba", "2a", 0, 0, 0.3603], ["Ba", "2b", 0, 0.5, 0.6768], ["Ga", "2a", 0, 0, 0.5511], ["Ga", "2a", 0, 0, 0.8061], ["Ga", "2b", 0, 0.5, 0.2403], ["Si", "2b", 0, 0.5, 0.1185]], "relaxed_in": "r²SCAN", "starting_structure": "a calculated one from the Alexandria database", "slab": {"atoms": 21, "thickness_A": 14.6, "surface_cell": {"a": 4.35, "b": 10.75, "gamma": 78.3}}}, "values": {"mean_surface_energy_J_per_m2": 0.72, "work_function_eV": [2.42, 2.3], "mean_tensile_surface_stress_averaged_over_directions_N_per_m": 0.6, "outer_atoms_move_out_from_slab_middle_A": [{"Ba": -0.19}, {"Ba": -0.26}]}, "ground_state": {"method": "r²SCAN", "program": "dft", "energy_above_hull_meV_per_atom": 28, "magnetic_order": "ferromagnetic", "kind_of_order_is_decided_in_this_method": false}, "notes_on_the_results": {"notes": ["The cut breaks 19.6 Ba–Ga (3.49 to 3.65 Å), 8.7 Ba–Ba (4.34 to 4.38 Å) and 6.5 Ba–Si (3.49 to 3.53 Å) bonds per nm², for the two new faces together.", "Another cut of this face gives 0.74 J/m², as the mean of its two sides.", "The remaining notes are on the crystal's structure and ground state.", "The magnetic order is undecided, since no order with opposed spins was tried. DFT often gives a metal weak moments that the real one lacks, so this one's may not be real."]}, "run_times": {"this_property": ["The learned potential PET-OMat, first guess at the structure, which DFT may not use (7 atoms): 9 s on 4 vCPUs (AMD EPYC).", "The learned potential PET-OMat, screening and relaxations of candidate slabs, 3 runs (at most 96 atoms): from 53 s (1 face) to 2.9 min (13 faces) on 16 vCPUs (AMD EPYC), summing to 4.7 min.", "r²SCAN relaxation in a fixed cell, 5 runs (spin-polarised, cell with vacuum): from 70 s (14 atoms, 72 k-points, 4 steps) to 16 min (42 atoms, 16 k-points, 5 steps) on 16 vCPUs (Intel Xeon), summing to 43 min.", "r²SCAN single point, 9 runs (spin-polarised): from 2.0 min (14 atoms, 143 k-points, cell with vacuum) to 28 min (42 atoms, 36 k-points, cell with vacuum) on 16 vCPUs (Intel Xeon), summing to 65 min.", "Together these used 30 vCPU-hours.", "These runs were for 5 cuts of its faces together."]}}